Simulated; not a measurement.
{"formula": "Sr6InGa2", "space_group": "Immm", "property": "Bader charges", "method": {"name": "r²SCAN, with Bader's analysis of the density", "program": "our DFT code", "known_error": "In our tests on over 100 crystals, our DFT code's and VASP's mean charges of an element differed by 0.01 e in the median, and by about 0.3 e at most, in perchlorates, where our DFT code's match a calculation with all the electrons."}, "notes": ["Sites are numbered by element in the order of the structure's list, and are given only where an element's atoms differ by 0.05 e or more.", "A Bader charge is not an oxidation state: in a salt it's usually smaller, and in an alloy it also counts how the atoms share the space.", "Our own script averages the atoms' charges, and gives any maximum of the density on a bond between two like atoms of a non-metal or metalloid to those atoms."], "caution": "Some of these results are doubtful; see the notes after them.", "structure": {"cell": {"a": 10.691, "b": 11.104, "c": 11.705}, "sites": [["Sr", "8l", 0, 0.1861, 0.2486], ["Sr", "8m", 0.3174, 0, 0.3357], ["Sr", "8n", 0.2766, 0.1772, 0], ["In", "2a", 0, 0, 0], ["In", "2c", 0.5, 0.5, 0], ["Ga", "4g", 0, 0.3231, 0], ["Ga", "4j", 0.5, 0, 0.1068]], "relaxed_in": "r²SCAN", "starting_structure": "a calculated one from the Alexandria database"}, "values": {"mean_charges_e": null}, "ground_state": {"method": "r²SCAN", "program": "our DFT code", "energy_above_hull_meV_per_atom": 35, "magnetic_order": "ferromagnetic"}, "notes_on_the_results": {"notes": ["A run for this analysis departs from the ground state's: a moment differs by 0.24 μB. So one of the two isn't converged, or they are in different states. For that reason its figures, which follow, don't count as the crystal's values.", "Bader charges, in e, as each element's mean: Sr +1.12, In −2.47 and Ga −2.11.", "Where an element's atoms differ, their charges by site are: Sr1 +1.01, Sr2 +1.14, Sr3 +1.20, In1 −2.18, In2 −2.77, Ga1 −2.40 and Ga2 −1.83.", "The atoms' regions have mean volumes, in Å³, of: Sr 28.0, In 72.4 and Ga 53.5.", "The remaining notes are on the crystal's structure and ground state.", "DFT often gives a metal weak moments that the real one lacks, so this one's may not be real."]}, "run_times": {"this_property": ["Our DFT code, r²SCAN single point with Bader charges, 2 runs (18 atoms, 144 k-points, spin-polarised): 2.8 to 4.3 min each on 16 vCPUs."]}}